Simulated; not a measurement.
{"formula": "As2TeSe2", "space_group": "R3m", "property": "piezoelectric response", "method": {"name": "r²SCAN+rVV10, from the Berry phases and stresses of strained cells, the Born charges and the vibrations at Γ, at 0 K, with the response to a field in r²SCAN", "program": "dft", "known_error": "In our tests of r²SCAN on three crystals like wurtzite, d₃₃ was 2 to 20% from the measured one, and a soft crystal's coefficients, or those whose electrons' and atoms' parts largely cancel, can be much further off."}, "notes": ["The coefficients are the independent ones of one domain, in Voigt's notation, with x along a and y in the plane of a and b. e is for a held strain, and d for a free crystal.", "The values leave out spin–orbit coupling.", "The remaining notes are on the crystal's structure and ground state.", "Without spin–orbit coupling, a narrow gap in r²SCAN+rVV10 of a compound of Sb, Te, Hg or Tl can be too wide as well as too narrow.", "With spin–orbit coupling a gap in r²SCAN+rVV10 is usually too narrow, so it needn't be nearer the real one than the gap without."], "caution": "Some of these results are doubtful; see the notes after them.", "values": {"largest_longitudinal_e_C_per_m2": 9.46, "largest_longitudinal_d_pC_per_N": null, "largest_shear_d_pC_per_N": null, "size_of_hydrostatic_d_pC_per_N": 16.5, "largest_longitudinal_g_mV_m_per_N": 102, "largest_thickness_coupling_k2_percent": 9.5, "largest_shear_thickness_coupling_k2_percent": null, "largest_clamped_film_e31f_C_per_m2": 13.8, "largest_harvesting_figure_GPa": null, "e_C_per_m2": {"e15": -0.77, "e22": 9.41, "e31": -0.08, "e33": -0.74}, "d_pC_per_N": null, "elastic_constants_GPa": {"C11": 104, "C12": 34.9, "C13": 20.0, "C33": 39.1, "C44": 17.7, "C14": -9.7}}, "structure": {"cell": {"a": 3.866, "c": 28.67}, "sites": [["As", "3a", 0, 0, 0], ["As", "3a", 0, 0, 0.214], ["Te", "3a", 0, 0, 0.3909], ["Se", "3a", 0, 0, 0.6059], ["Se", "3a", 0, 0, 0.8313]], "relaxed_in": "r²SCAN+rVV10", "starting_structure": "a calculated one from the Alexandria database"}, "ground_state": {"method": "r²SCAN+rVV10", "program": "dft", "energy_above_hull_meV_per_atom": 21, "magnetic_order": "none"}, "notes_on_the_results": {"notes": ["Strain coefficients, for a free crystal, as calculated but too unsure to count: d₁₅ = −226, d₂₂ = 167, d₃₁ = 2.5 and d₃₃ = −21.6 pC/N.", "The longitudinal e is largest in size along (x, y, z) = (0.00, −1.00, 0.06), at −9.46 C/m². Of that, −0.42 comes from the electrons with the atoms held, and −9.04 from the atoms' shifts, to which the vibration at 33 cm⁻¹ (71% As, 18% Se and 10% Te, by kinetic energy) gives −9.76.", "A plate's most nearly longitudinal thickness vibration has a coupling k² of up to 9.5%, with the plate's normal along (x, y, z) = (0.00, −0.88, 0.48). Along it, the static permittivity with the cell held is 803, and the stiffness against stretching is 71 GPa. A shear thickness vibration's k² is too unsure to count as a result, since a small error in the forces would change it by more than a quarter.", "In a film that its substrate holds in the plane, the transverse coefficient e₃₁,f, which is the charge on its faces for a stretch in the plane, is up to 13.82 C/m² in size, with the film's normal along (x, y, z) = (0.00, 1.00, 0.02). With that normal, e₃₁,f is −13.82 C/m² for a stretch along (x, y, z) = (1.00, 0.00, 0.00), against −1.94 for one across that. Of the −13.82, −0.37 comes from the electrons with the atoms held, and −13.45 from the atoms' shifts, to which the vibration at 33 cm⁻¹ (71% As, 18% Se and 10% Te, by kinetic energy) gives −12.64. Its square over the permittivity is too unsure to count as a result, since a small error in the forces would change that by more than a quarter.", "The strain coefficients d are too unsure to count one by one, since together they would change by more than a quarter with C₁₁, C₂₂, … C₆₆ each 1 GPa stiffer and the vibrations stiffer by their likely error. Most of that change comes from the vibrations, the lowest of which is at 33 cm⁻¹. So stiffened, the largest longitudinal d would be 148 pC/N and the largest shear coefficient would be 287 pC/N. A plate's largest voltage coefficient g is less sensitive, and is 102 mV m/N in size, with the field along c. The hydrostatic coefficient, which is the polarisation that an equal pressure on all sides gives, is less sensitive, and is 16.5 pC/N in size. For a field along the polar axis, in whichever sense gives the larger result, the least of the three principal strain coefficients is −2.5 pC/N.", "Those oversensitive figures came out as follows: the shear k² 17.8%, e₃₁,f²/ε 18.7 GPa, the largest longitudinal d 207.0 pC/N and the largest shear coefficient 403.3 pC/N."]}, "run_times": {"this_property": ["r²SCAN+rVV10 finite-difference Γ-point phonons with their ground state, 2 runs (5 atoms): 66 s (432 k-points) and 2.4 min (1,350 k-points) on 16 vCPUs (AMD EPYC).", "r²SCAN DFPT permittivity and Born charges with their ground state (5 atoms, 432 k-points, 2,000-point k-mesh for the density and further k-points of its own for the field's response): 56 s on 16 vCPUs (AMD EPYC).", "r²SCAN+rVV10 single point with Berry-phase polarisation, 5 runs (5 atoms, 12×12×12 k-mesh): 31 to 80 s each on 16 vCPUs (AMD EPYC), summing to 5.4 min.", "Together these used 2.6 vCPU-hours."]}}